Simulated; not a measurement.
{"material": "amorphous Ge₂₄Ag₉Te₆₇", "family": "selector and phase-change alloys", "design": {"base": "Te", "second": "Ge", "second_percent": 24, "third": "Ag", "third_percent": 9, "fourth": null, "fourth_percent": 0}, "nominal_atomic_percent": {"Ag": 9.0, "Ge": 24.0, "Te": 67.0}, "method": "The learned potential PET-MAD-S 1.6 cooled 6 melts of about 100 atoms (starting temperature 900 to 1000 K) at 6.9 to 7.8 K/ps, under 1 GPa and with its pressure corrected to DFT's, to 45% of their starting temperature, and then to 300 K in a few ps. r²SCAN+rVV10 then relaxed each glass's atoms and volume at 0 K. The melts were cooled under a load, which was chosen to bring six trial glasses near their measured densities. So fast a quench leaves more disorder than a real glass has, and the composition may really crystallise or unmix. VASP then calculated the cells in r²SCAN+rVV10 at one k-point, without spin. A cell counts as relaxed if no force is over 0.15 eV/Å. A learned potential proposes how the ions follow a strain or a field, and directions in which it slides are pinned. That can leave one cell's modulus a fifth too high. The moduli are Voigt's averages, an upper bound. Neighbours are counted within 0.4 Å of the sum of their covalent radii but not across four-membered rings, and their means are over the atoms. The mean bond length averages each kind of bond's median. The formation energy is from the elements' crystals and molecules, whose runs had their own cutoff and k-meshes, with no correction. The electrons' responses are plain r²SCAN's. The spectrum is of independent electrons on a finer mesh, with the empty bands raised by HSE06's shift. Tauc's line is fitted where α is 100,000 to 400,000 per cm. The index is at 1550 nm, from that spectrum alone. The index leaves out the defects' absorption, below the Tauc gap or under 0.25 eV in r²SCAN. A nearly gapless cell's index can be a fifth from the others'.", "check_against_measurements": {"summary": "Against measurements on chalcogenide films and glasses, this method's mean error, and its root-mean-square error in a change, were: density 3% low and 4% (32 cases, and 1 with no value); Young's modulus 14% low and 20% (32 cases); index 7% high and 11% (18 cases); dielectric constant κ 4% high and 24% (8 cases, and 2 with no value); Tauc gap 22% low and 29% (27 cases). Over amorphous materials of all sorts, they were 1% high and 2% for 50 bond lengths, and 1% high and 13% for 53 coordination numbers. Between like materials the Tauc gap did no better than predicting no change. There were too few cases to judge dielectric constant κ. No formation energy or thermal conductivity was compared.", "properties": {"density": {"bar": "met", "least_change_taken_as_resolved": "10%"}, "Young's modulus": {"bar": "missed, with an error in a change of 20%, against a bar of 13% and 44% for predicting no change", "least_change_taken_as_resolved": "22%"}, "refractive index": {"bar": "missed, with an error in a change of 11%, against a bar of 3.5% and 22% for predicting no change", "least_change_taken_as_resolved": "13%"}, "mean bond length": {"bar": "missed, with an error in a change of 2.7% among films, against a bar of 2% and 22% for predicting no change", "least_change_taken_as_resolved": "4%"}, "mean coordination number": {"bar": "missed, with an error in a change of 13% (15% among films), against a bar of 10% and 69% for predicting no change", "least_change_taken_as_resolved": "17%"}}, "failed": {"Tauc gap, between like materials": "an error in a change of 29%, against a bar of 9% and 24% for predicting no change"}}, "remarks": ["Tauc's line is fitted to the cells' mean r²SCAN spectrum of independent electrons, raised by that much, where α is 100,000 to 400,000 cm⁻¹."], "caution": "Some of these results are doubtful; see the notes after them.", "density_g_per_cm3": {"mean": 5.884, "standard_error": 0.019, "cells": 6}, "youngs_modulus_gpa": {"mean": 25.542, "standard_error": 0.62, "cells": 6}, "refractive_index": {"mean": 5.017, "standard_error": 0.137, "cells": 4}, "tauc_gap_ev": {"mean": 0.387, "standard_error": 0.115, "cells": 4}, "mean_coordination": {"mean": 3.093, "standard_error": 0.027, "cells": 6}, "mean_bond_length_angstrom": {"mean": 2.774, "standard_error": 0.01, "cells": 6}, "formation_energy_ev_per_atom": {"mean": 0.059, "standard_error": 0.005, "cells": 6}, "reuss_lower_bound_on_youngs_modulus_gpa": 21.02, "neighbours": {"Ag": {"Ag": {"number": 0.259, "median_distance_angstrom": 2.941}, "Ge": {"number": 0.204, "median_distance_angstrom": 2.694}, "Te": {"number": 3.926, "median_distance_angstrom": 2.831}}, "Ge": {"Ag": {"number": 0.076, "median_distance_angstrom": 2.694}, "Ge": {"number": 0.181, "median_distance_angstrom": 2.605}, "Te": {"number": 3.292, "median_distance_angstrom": 2.7}}, "Te": {"Ag": {"number": 0.527, "median_distance_angstrom": 2.831}, "Ge": {"number": 1.179, "median_distance_angstrom": 2.7}, "Te": {"number": 1.05, "median_distance_angstrom": 2.892}}}, "spectrum": {"note": "Near and below the gap it includes the defect states that so fast a quench leaves.", "photon_energy_ev": [0.4, 0.9, 1.4, 1.9, 2.4, 2.9, 3.4], "epsilon_2": [16.657, 11.749, 17.194, 19.601, 18.832, 15.523, 13.281]}, "notes_on_the_results": {"remarks": ["Cell 1 gave no response to a field. Its gap in r²SCAN is under 0.25 eV, which is too narrow for a finite field.", "Cell 2 gave no response to a field. The electrons didn't reach self-consistency.", "Cell 3 gave no response to a field. Its gap in r²SCAN is under 0.25 eV, which is too narrow for a finite field.", "Cell 4's response to a field is kept, but is doubtful. Its gap in r²SCAN is under 0.25 eV on the spectrum's finer mesh, and defect levels often inflate such a cell's ε∞, which here is 23.4.", "HSE06's highest filled and lowest empty levels at Γ, which may be a defect's, lie 0.36, 0.84, 0.27, 0.61 eV apart in the cells. It puts the six levels on each side of the gap 0.26 eV further apart, on average, than r²SCAN does.", "The cells' own indices are 5.358, 4.832, 4.806, 5.160, and those cells' mean density is 5.892 g/cm³.", "These cells' mean spectrum absorbs at the index's wavelength (α is about 90,000 cm⁻¹), so that figure is the real part."]}, "run_times": ["melt and quench on the learned potential PET-MAD-S 1.6 (with VASP's single points, to correct its pressure), 6 runs (98 to 102 atoms): 3,048 to 5,562 s each on 4 vCPUs (AMD EPYC, Intel Xeon).", "r²SCAN+rVV10 relaxation in VASP, 6 runs (98 to 102 atoms): 653 to 1,487 s each on 16 vCPUs (AMD EPYC, Intel Xeon).", "r²SCAN response to a field in VASP, with no result, 3 runs: 70 to 15,444 s each on 16 vCPUs (AMD EPYC, Intel Xeon).", "r²SCAN+rVV10 elastic constants in VASP, 6 runs (98 to 102 atoms): 909 to 2,707 s each on 16 vCPUs (AMD EPYC, Intel Xeon).", "HSE06 levels in VASP, 4 runs (98 to 102 atoms): 247 to 303 s each on 16 vCPUs (AMD EPYC, Intel Xeon).", "r²SCAN optical spectrum in VASP, 4 runs (98 to 102 atoms): 394 to 704 s each on 16 vCPUs (AMD EPYC, Intel Xeon).", "r²SCAN response to a field in VASP (102 atoms): 15,503 s on 16 vCPUs (AMD EPYC).", "r²SCAN+rVV10 force constants in VASP (102 atoms): 716 s on 16 vCPUs (AMD EPYC)."]}